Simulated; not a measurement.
{"formula": "Ti5B2Sb", "space_group": "I4/mcm", "property": "magnetic ground state among collinear orders", "method": {"name": "r²SCAN", "program": "dft", "known_error": "On metals with no moment on V to Ni or in an f shell in our tests, it told rightly whether a magnet has a net moment or is an antiferromagnet in 4 of 7, gave moments to 7 of 18 that have no magnetic order, and made weak magnets' moments several times too large. Its competing phases and elements may have used any of our builds. Put on one zero, their energies agreed within 0.13 meV per atom in nine of ten, but about one magnetic run in fifty ended in another state."}, "notes": ["The moments are spins alone, and a site's is that within a sphere whose radius is about 0.4 of its atom's shortest bond.", "A label such as Ti1 counts that element's sites, in the structure's order.", "The values with spin–orbit coupling rest on a further run, with no atom moved and the spins started along c. All the others leave it out.", "r²SCAN can give a metal moments that are too large, or that the real one lacks, and can choose the wrong order."], "caution": "Some of these results are doubtful; see the notes after them.", "structure": {"cell": {"a": 6.197, "c": 12.165}, "sites": [["Ti", "4c", 0, 0, 0], ["Ti", "16l", 0.1717, 0.6717, 0.1241], ["B", "8h", 0.3889, 0.8889, 0], ["Sb", "4a", 0, 0, 0.25]], "relaxed_in": "r²SCAN", "starting_structure": "a calculated one from the Alexandria database"}, "values": {"magnetic_order": "ferromagnetic", "kind_of_order_is_decided_in_this_method": true, "net_moment_μB_per_formula_unit": 2.43, "magnetisation_T": 0.24, "site_moments_μB": {"Ti1": 0.7, "Ti2": 0.23, "B": -0.04}, "spin_polarisation_at_fermi_level_percent": -50, "with_spin_orbit": {"sizes_of_spin_moments_μB": {"Ti": {"from": 0.24, "to": 0.72}}, "net_spin_moment_μB_per_formula_unit": 2.54}, "without_it_on_the_same_k_points": {"sizes_of_spin_moments_μB": {"Ti": {"from": 0.24, "to": 0.72}}, "net_spin_moment_μB_per_formula_unit": 2.54}, "list_of_orders": [{"order": "parallel spins", "energy_meV_per_magnetic_atom": 0}, {"order": "spins opposed in 1/6 of the Ti2–Ti2 pairs at 3.02 Å, none at 3.36 Å, none at 3.73 Å and 1/4 of the Ti1–Ti1 pairs at 4.38 Å (0.2 to 0.7 μB on only 4/5 of the Ti)", "energy_meV_per_magnetic_atom": 8.1}, {"order": "spins opposed in none of the Ti2–Ti2 pairs at 3.02 Å, all at 3.36 Å, all at 3.73 Å and none of the Ti1–Ti1 pairs at 4.38 Å", "energy_meV_per_magnetic_atom": 11.4}]}, "ground_state": {"method": "r²SCAN", "program": "dft", "energy_above_hull_meV_per_atom": 72}, "notes_on_the_results": {"notes": ["By their coarse meshes of k-points, the list's energies can be several meV off.", "The polarisation is averaged over about 0.1 eV, and is negative since it favours the minority spin.", "This is the lowest state found from nine collinear starts. The list's distances and energies, per magnetic atom, are from rougher runs with fewer k-points, on the structure relaxed from parallel spins. With the two compared states relaxed and with the full k-points, the best other state of short period (spins opposed in half of the Ti2–Ti2 pairs at 3.02 Å, none at 3.36 Å and half of Ti1–Ti1 at 4.38 Å) lies 9.5 meV per magnetic atom higher. Most of the moment lies outside the spheres of the atoms that count as magnetic, so these energies aren't couplings between those atoms' spins. An order that turns over less often, as with two layers up and two down, or unevenly, as with one spin in four, lies closer to parallel spins, at +4.8 meV per magnetic atom with the full k-points, but isn't counted as the best other state. The list leaves out further states, from +15.6 up. The atoms that count as magnetic here are 1/5 of the Ti."]}}